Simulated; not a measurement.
{"formula": "ZrAuZn2", "space_group": "F-43m", "property": "Bader charges", "method": {"name": "r²SCAN, with Bader's analysis of the density", "program": "our DFT code", "known_error": "In our tests on over 100 crystals, our DFT code's and VASP's mean charges of an element differed by 0.01 e in the median, and by about 0.3 e at most, in perchlorates, where our DFT code's match a calculation with all the electrons."}, "notes": ["Sites are numbered by element in the order of the structure's list, and are given only where an element's atoms differ by 0.05 e or more.", "A Bader charge is not an oxidation state: in a salt it's usually smaller, and in an alloy it also counts how the atoms share the space.", "Our own script averages the atoms' charges, and gives any maximum of the density on a bond between two like atoms of a non-metal or metalloid to those atoms.", "Electrons between the atoms, as in an electride, count as an atom's unless the density has a maximum there.", "The values leave out spin–orbit coupling."], "caution": "The crystal's structure or ground state is in some doubt; see the notes after the results.", "structure": {"cell": {"a": 6.469}, "sites": [["Zr", "4a", 0, 0, 0], ["Au", "4c", 0.25, 0.25, 0.25], ["Zn", "4b", 0.5, 0.5, 0.5], ["Zn", "4d", 0.75, 0.75, 0.75]], "relaxed_in": "r²SCAN", "starting_structure": "a calculated one from the Open Quantum Materials Database"}, "values": {"mean_charges_e": {"Zr": 1.59, "Au": -1.4, "Zn": -0.09}, "charges_of_unlike_sites_e": {"Zn1": 0.16, "Zn2": -0.34}, "mean_basin_volumes_Å3": {"Zr": 14.0, "Au": 23.4, "Zn": 15.2}}, "ground_state": {"method": "r²SCAN", "program": "our DFT code", "energy_above_hull_meV_per_atom": 53, "magnetic_order": "none"}, "notes_on_the_results": {"notes": ["The remaining notes are on the crystal's structure and ground state.", "The crystal lies 53 meV per atom above another structure of this formula, one from Alexandria in space group Cmcm."]}, "run_times": {"this_property": ["Our DFT code, r²SCAN single point with Bader charges (4 atoms, 15×15×15 k-mesh): 19 s on 4 vCPUs (Intel Xeon)."]}}